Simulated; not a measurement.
{"formula": "In2PuCl6", "space_group": "P2_1/c", "property": "Bader charges", "method": {"name": "r²SCAN+U (U = 1 eV on Pu), with Bader's analysis of the density", "program": "our DFT code", "known_error": "In our tests on over 100 crystals, our DFT code's and VASP's mean charges of an element differed by 0.01 e in the median, and by about 0.3 e at most, in perchlorates, where our DFT code's match a calculation with all the electrons."}, "notes": ["A Bader charge is not an oxidation state: in a salt it's usually smaller, and in an alloy it also counts how the atoms share the space.", "Our own script averages the atoms' charges, and gives any maximum of the density on a bond between two like atoms of a non-metal or metalloid to those atoms.", "The values leave out spin–orbit coupling.", "The remaining notes are on the crystal's structure and ground state.", "r²SCAN+U can choose the wrong magnetic order, or give one to a crystal that really has none."], "caution": "The crystal's structure or ground state is in some doubt; see the notes after the results.", "values": {"mean_charges_e": {"In": 0.84, "Pu": 2.27, "Cl": -0.66}, "mean_basin_volumes_Å3": {"In": 31.8, "Pu": 17.9, "Cl": 33.6}}, "structure": {"cell": {"a": 7.117, "b": 8.475, "c": 11.72, "beta": 122.78}, "sites": [["In", "4e", 0.2896, 0.0937, 0.7549], ["Pu", "2a", 0, 0, 0], ["Cl", "4e", 0.1472, 0.0477, 0.2545], ["Cl", "4e", 0.2436, 0.7455, 0.072], ["Cl", "4e", 0.3498, 0.1532, 0.0369]], "relaxed_in": "r²SCAN+U (U = 1 eV on Pu)", "starting_structure": "a guess, made by putting other elements into a known structure and scaling its cell"}, "ground_state": {"method": "r²SCAN+U", "program": "our DFT code", "energy_above_hull_meV_per_atom": 147, "magnetic_order": "ferromagnetic", "kind_of_order_is_decided_in_this_method": false}, "notes_on_the_results": {"notes": ["The basins leave out 5% of the cell, where the density is under 0.001 electrons per bohr³.", "The remaining notes are on the crystal's structure and ground state.", "The crystal's relaxation moved far from the starting structure.", "The ground state's moments on plutonium are the spins alone, without the orbital moments that spin–orbit coupling brings. The real moments on plutonium, and their order, may be quite different, or they may vanish.", "The magnetic order is undecided, since the lowest states are too close to rank with confidence. The spins lie 7.1 Å or more apart and hardly couple, so they would be paramagnetic at all but the lowest temperatures."]}, "run_times": {"this_property": ["Our DFT code, r²SCAN+U single point with Bader charges (18 atoms, 72 k-points, spin-polarised): 1.9 min on 16 vCPUs (Intel Xeon)."]}}